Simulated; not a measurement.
{"formula": "C9H6Cd2Cl3N7", "space_group": "P2_1", "property": "effective masses", "method": {"name": "r²SCAN+rVV10 without spin–orbit coupling or phonons, as the bare bands' conductivity masses, averaged over each edge's carriers at 300 K", "program": "The DFT code and BoltzTraP2 26.3.1"}, "notes": ["A carrier's mass is the harmonic mean over directions.", "The distance to the next band is the least at one k-point, among the states within 0.1 eV of the edge.", "A density-of-states mass gives the effective density of states at 300 K, and can lie under the conductivity mass where a band isn't parabolic.", "Values are capped at 50 mₑ. A heavier mass is only rough, and the interpolation's noise can make it far too light.", "Coordinates of k are in the reciprocal axes of the conventional cell.", "The remaining notes are on the crystal's structure and ground state.", "The gap in r²SCAN+rVV10 is typically 20 to 30% too narrow, by our tests."], "caution": "Some of these results are doubtful; see the notes after them.", "structure": {"cell": {"a": 6.85, "b": 7.295, "c": 14.095, "beta": 92.19}, "sites": [["Cd", "2a", 0.1587, 0, 0.0759], ["Cd", "2a", 0.306, 0.2577, 0.8439], ["C", "2a", 0.0241, 0.2612, 0.6459], ["C", "2a", 0.128, 0.328, 0.3662], ["C", "2a", 0.1826, 0.3536, 0.2737], ["C", "2a", 0.2709, 0.3044, 0.4379], ["C", "2a", 0.3202, 0.2393, 0.6107], ["C", "2a", 0.3794, 0.3537, 0.2521], ["C", "2a", 0.4345, 0.365, 0.1536], ["C", "2a", 0.4689, 0.3062, 0.4177], ["C", "2a", 0.4782, 0.83, 0.6754], ["N", "2a", 0.0198, 0.2929, 0.5541], ["N", "2a", 0.2058, 0.2264, 0.6839], ["N", "2a", 0.2115, 0.2785, 0.532], ["N", "2a", 0.3443, 0.2734, 0.0825], ["N", "2a", 0.4138, 0.9217, 0.9718], ["N", "2a", 0.4149, 0.9593, 0.8792], ["N", "2a", 0.4426, 0.3121, 0.0054], ["H", "2a", -0.0239, 0.326, 0.384], ["H", "2a", 0.105, 0.7654, 0.3125], ["H", "2a", 0.0722, 0.3736, 0.2177], ["H", "2a", 0.3259, 0.8252, 0.6932], ["H", "2a", 0.4182, 0.7883, 0.527], ["H", "2a", 0.4765, 0.2231, 0.6135], ["Cl", "2a", 0.0185, 0.6484, 0.0765], ["Cl", "2a", 0.1496, 0.5797, 0.837], ["Cl", "2a", 0.3708, 0.881, 0.2195]], "relaxed_in": "r²SCAN+rVV10", "starting_structure": "a measured one from the Crystallography Open Database"}, "values": {"electron_mass_mₑ": 5.1, "electron_masses_by_direction_mₑ": {"along b": 3.3, "normal to the bc plane": 5.0, "along c": 12}, "electron_density_of_states_mass_mₑ": 3.9, "effective_density_of_conduction_states_at_300_K_per_cm3": 1.9e+20, "conduction_bottom_at": "zone-boundary point k = (0.5, 0, 0)", "distance_to_the_next_conduction_band_eV": 0.24, "hole_mass_mₑ": 13, "hole_masses_by_direction_mₑ": {"along b": 9.2, "at 5° from [10−1]": 9.3, "at 20° from the normal to the bc plane": "over 50"}, "hole_density_of_states_mass_mₑ": 9.0, "effective_density_of_valence_states_at_300_K_per_cm3": 6.8e+20, "valence_top_at": "Γ", "distance_to_the_next_valence_band_eV": 0.0}, "ground_state": {"method": "r²SCAN+rVV10", "program": "dft", "energy_above_hull_meV_per_atom": 222, "magnetic_order": "none"}, "notes_on_the_results": {"notes": ["Holes, whose edge lies at Γ: 9.20 mₑ along b, 9.28 at 5° from [10−1] and 77 at 20° from the normal to the bc plane, with a harmonic mean of 13.1. Their density-of-states mass, with all bands and valleys, is 9.01 mₑ. At the edge's own wavevector, the next band lies 0.10 eV lower. Among the states within 0.1 eV of the edge, that vertical distance falls to zero."], "on_the_method": {"known_error": "We have no test on bands as narrow as its electrons' and holes', whose masses depend strongly on the functional, and whose real carriers often hop as small polarons."}}, "run_times": {"this_property": ["r²SCAN+rVV10 single point with band energies, 5 runs (54 atoms, 18 k-points): from 32 s (bands at 28 k-points) to 3.6 min (bands at 320 k-points) on 16 vCPUs (AMD EPYC), summing to 11 min.", "BoltzTraP2, band interpolation and Boltzmann transport (54 atoms, 8 bands, 298 irreducible k-points): 4 s on 4 vCPUs (AMD EPYC).", "Together these used 3.0 vCPU-hours."]}}